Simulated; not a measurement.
{"formula": "Tl3SbS3", "space_group": "R3m", "property": "effective masses", "method": {"name": "r²SCAN+rVV10 without spin–orbit coupling or phonons, as the bare bands' conductivity masses, averaged over each edge's carriers at 300 K", "program": "The DFT code and BoltzTraP2 26.3.1", "known_error": "Without spin–orbit coupling, masses in compounds of Tl, Pb, Bi, Po or At can be far off, and in our tests on two lead chalcogenides were about four times the measured ones or more."}, "notes": ["A carrier's mass is the harmonic mean over directions.", "The distance to the next band is the least at one k-point, among the states within 0.1 eV of the edge.", "Spin–orbit coupling on its heavy atoms can change the masses markedly.", "Spin–orbit coupling splits a degenerate valence top, and can make the holes' density-of-states mass lighter.", "Coordinates of k are in the reciprocal axes of the conventional cell.", "The remaining notes are on the crystal's structure and ground state.", "The gap in r²SCAN+rVV10 is typically 20 to 30% too narrow, by our tests.", "With spin–orbit coupling a gap in r²SCAN+rVV10 is usually too narrow, so it needn't be nearer the real one than the gap without."], "values": {"electron_mass_mₑ": 0.51, "electron_masses_by_direction_mₑ": {"in the ab plane": 0.55, "along c": 0.44}, "electron_density_of_states_mass_mₑ": 2.0, "effective_density_of_conduction_states_at_300_K_per_cm3": 6.8e+19, "conduction_bottom_at": "near k = (0, 0.66, 0.52)", "distance_to_the_next_conduction_band_eV": 0.29, "hole_mass_mₑ": 0.72, "hole_masses_by_direction_mₑ": {"in the ab plane": 1.1, "along c": 0.44}, "hole_density_of_states_mass_mₑ": 1.3, "effective_density_of_valence_states_at_300_K_per_cm3": 3.7e+19, "valence_top_at": "zone-boundary point k = (0, 1, 0.5)", "distance_to_the_next_valence_band_eV": 0.0}, "measured": ["Measured: electron mass 0.12 m_e (10 K, from exciton line shapes in wavelength-modulated reflection).", "Measured: hole mass 0.196 m_e (light holes, 10 K, from exciton line shapes in wavelength-modulated reflection).", "Measured: hole mass 0.88 m_e (heavy holes, 10 K, from exciton line shapes in wavelength-modulated reflection)."], "structure": {"cell": {"a": 9.525, "c": 7.39}, "sites": [["Tl", "9b", 0.128, 0.872, 0], ["Sb", "3a", 0, 0, 0.5694], ["S", "9b", 0.13, 0.87, 0.411]], "relaxed_in": "r²SCAN+rVV10", "starting_structure": "a calculated one from the Materials Project"}, "ground_state": {"method": "r²SCAN+rVV10", "program": "dft", "energy_above_hull_meV_per_atom": 0, "magnetic_order": "none"}, "notes_on_the_results": {"notes": ["The conduction band comes within 0.02 eV of its bottom at the zone-boundary point k = (0, 1, 0.5) too.", "Two bands meet at the valence top."]}, "run_times": {"this_property": ["r²SCAN+rVV10 single point with band energies, 2 runs (7 atoms, 54 k-points): 8 s (bands at 1 k-point) and 11 s (bands at 44 k-points) on 4 vCPUs (AMD EPYC).", "r²SCAN+rVV10 single point with band energies, 5 runs (7 atoms, 54 k-points): from 10 s (bands at 257 k-points) to 17 s (bands at 320 k-points) on 16 vCPUs (AMD EPYC), summing to 59 s.", "BoltzTraP2, band interpolation and Boltzmann transport (7 atoms, 5 bands, 783 irreducible k-points): 29 s on 4 vCPUs (AMD EPYC).", "Together these used 19 vCPU-minutes."]}}